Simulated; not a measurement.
{"formula": "NaNiF3", "space_group": "Pnma", "property": "band gap and magnetic moments under pressure", "method": {"name": "r²SCAN+U (U = 2.4 eV on Ni), from cells of slightly less and more volume with the shape and atoms relaxed, at 0 K", "program": "dft", "known_error": "In our tests of r²SCAN on nine mostly stiff crystals without moments, the gap's dE/d ln V was on average 1.0 eV from the measured one and its dE/dP 7 meV per GPa, though a soft crystal's error per GPa can be many times that, and those tests say nothing of a magnet's slopes."}, "notes": ["The remaining notes are on the crystal's structure and ground state.", "In our tests on five chlorides and bromides, the gap in r²SCAN with a U was up to 1.5 eV too narrow. We have tested no fluoride, whose gap may be several eV too narrow.", "r²SCAN+U can choose the wrong magnetic order, or give one to a crystal that really has none."], "caution": "Some of these results are doubtful; see the notes after them.", "values": {"gap_slope_with_pressure_meV_per_GPa": 5.1, "gap_slope_with_log_volume_eV": -0.42, "least_direct_gap_slope_with_log_volume_eV": -0.47, "log_moment_slope_with_log_volume": 0.02, "hydrostatic_bulk_modulus_GPa": 82.1}, "structure": {"cell": {"a": 5.539, "b": 7.652, "c": 5.325}, "sites": [["Na", "4c", 0.0622, 0.25, 0.4819], ["Ni", "4a", 0, 0, 0], ["F", "4c", 0.4633, 0.25, 0.6073], ["F", "8d", 0.1997, 0.5557, 0.6954]], "relaxed_in": "r²SCAN+U (U = 2.4 eV on Ni)", "starting_structure": "a measured one from the Crystallography Open Database"}, "ground_state": {"method": "r²SCAN+U", "program": "dft", "energy_above_hull_meV_per_atom": 0, "band_gap_eV": 5.12, "magnetic_order": "antiferromagnetic"}, "notes_on_the_results": {"notes": ["With 2% less and more volume (steps of 0.02 in ln V), and the shape and atoms relaxed, in the same magnetic order, the pressure changes by +1.71 and −1.57 GPa, which is a bulk modulus of 82.1 GPa. Each 1% of volume changes a by 0.24%, b by 0.35% and c by 0.41%.", "The r²SCAN+U gap changes by +8 meV when squeezed and by −9 meV when stretched, so dE/d ln V is −0.42 eV and dE/dP is 5.1 meV per GPa.", "The least direct gap changes by +9 meV when squeezed and by −10 meV when stretched, so its dE/d ln V is −0.47 eV and its dE/dP is 5.7 meV per GPa.", "The integral of the spin density's size, which is 0.39 μB per atom, changes by −0.03% when squeezed and by +0.03% when stretched, so d ln m/d ln V is 0.02.", "A slope of under 1 eV in the volume is within the method's error, so even its sign is unsure."]}, "run_times": {"this_property": ["r²SCAN+U relaxation in a fixed cell, 6 runs (20 atoms, 200 k-points, spin-polarised): from 17 s (1 step) to 84 s (4 steps) on 16 vCPUs, summing to 4.2 min.", "r²SCAN+U single point with band energies, 3 runs (20 atoms, 200 k-points, bands at 74 k-points, spin-polarised): 22 to 25 s each on 16 vCPUs (AMD EPYC), summing to 71 s.", "Together these used 87 vCPU-minutes."]}}